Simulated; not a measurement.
{"material": "amorphous SiO₂/largely crystalline HfO₂ with an oxide layer of 75% Nb and 25% Dy", "family": "dipole layers between amorphous silica and largely crystalline hafnia", "design": {"dopant": "Dy", "codopant": "Nb", "share": 75}, "added_cations_1e14_per_cm2": {"Dy": 1.81, "Nb": 5.44}, "method": "Learned potentials made this structure. NEP89 quenched the two films, and PET-MAD relaxed them, and then, with every mass set to 25 u, melted the middle of the stack at 5000 K, held it at 3200 K for 4.5 ps, cooled it to 1400 K in 9 ps and then to 100 K, and relaxed it. r²SCAN in our DFT code at 500 eV (PAW, Γ point, dipole correction) then relaxed it for up to 12 steps, towards 0.12 eV/Å. Atoms tagged 0 stayed where the potentials put them, and those tagged 2 moved as one body. The undoped stacks' and crystalline oxides' values were calculated beforehand in our DFT code, with the same PAW files. A threshold shift is the vacuum step of a blank, which is the same stack with a layer of HfO₂, less this stack's. The learned potential is poor for open 4f shells, so it melted Y in place of Dy, and only the DFT relaxation tells the two apart. There Dy is trivalent, with its 4f electrons held in the core, so their levels are left out of the gap.", "check_against_measurements": "This method missed its check: for six elements, differences between mean shifts were 0.32 V off, where 0.25 was allowed and predicting no change gives 0.44. That supports a large change's direction, and not its size. The other quantities are unchecked. Measured with Dy alone, in other stacks: about −0.25 V from a 1 nm cap, of which an unknown share reached the interface (Van Elshocht et al., Journal of Vacuum Science and Technology B 27, 209, 2009). No measured shift was compared for Nb.", "limits": "There is no silicon channel, gate metal or fixed charge, and the layer was put at the interface by hand. The potentials have no explicit long-range electrostatics. PET-MAD's energies favour large dipoles more than r²SCAN's do, so it probably exaggerates differences between layers. The slab's free faces can set its gap. The melt's height is fixed by an assumed volume for each oxide, which the added thickness mostly repeats.", "note": "This is one small glass. Its step scatters from glass to glass by 0.6 to 1.2 V, depending on the layer, so only the mean of many is a prediction. A state's shares are as our DFT code divides it among the atoms, and another division would give other shares.", "caution": "Some of these results are doubtful; see the notes after them.", "zero_of_the_shifts": "The blank only adds HfO₂ to HfO₂, which should shift nothing, yet its vacuum step lies 0.26 ± 0.05 V from that of the stack with no layer, for an unknown cause. So the zero of these shifts is unsure by about that much, and those from the blank were mostly more negative than the measured ones. This layer's mean shift is negative from the blank and positive from the stack with no layer, so the calculation doesn't show which way it moves a threshold.", "threshold_shift_of_all_cells_V": {"mean": -0.151, "standard_error": 0.07, "cells": 128, "mean_from_the_stack_with_no_layer": 0.113}, "r2SCAN": {"vacuum_step_hafnia_less_silica_eV": -1.808, "slab_gap_eV": 3.426, "highest_filled_state_shares": {"O": 0.96, "Si": 0.0, "Hf": 0.01, "Nb": 0.02, "Dy": 0.01}, "lowest_empty_state_shares": {"O": 0.3, "Si": 0.0, "Hf": 0.02, "Nb": 0.67, "Dy": 0.0}, "threshold_shift_V": -0.017, "largest_force_left_eV_per_angstrom": 0.112, "dopants": {"Dy": {"effective_coordination_number": 5.02, "oxygen_bond_angstrom": 2.23, "share_of_its_oxygens_on_Si": 0.1, "share_of_its_oxygens_on_Hf": 0.4}, "Nb": {"effective_coordination_number": 4.34, "oxygen_bond_angstrom": 1.895, "share_of_its_oxygens_on_Si": 0.05, "share_of_its_oxygens_on_Hf": 0.45}}, "Si_O_Si_bridges": 47, "oxygens_on_one_Si": 2, "O_O_bonds": 0}, "structure_from_the_learned_potentials": {"cell_angstrom": [10.5, 10.5, 30.0], "elements": "O Si O O O O O O Si Si O O O Si O O O Si O O Si O O O Si Si O Si Si Si Si O O O O O O Si Si O Si O Si O O O O O Si Si O O O Si O O O Si O O Si O Si O O Si Si O O O O O Hf O O O Hf O O O O O O O O O Hf O Hf O O O O O O O Hf O O O O O Hf O Hf O O O Hf O Hf Hf Hf O O O Hf O Hf Hf O O O Hf Hf O Hf O Hf O O Hf O O O Hf O Hf Hf Hf O Hf O O O Nb Nb O O O O O O O Dy O O Dy O O Nb O O O O O Nb Nb Nb O", "tags": "11000011000111110101000110110001100010001001010111000100100101010110100021211122221122221212212211122111121222221212111121122122212211111212211111111111111111111111111111", "positions_angstrom": [[0.601, 4.206, 12.07], [0.787, 1.114, 9.442], [7.84, 9.416, 5.863], [8.157, 5.403, 7.652], [1.144, 0.239, 6.11], [3.814, 4.537, 5.85], [6.857, 8.702, 10.382], [6.887, 0.868, 9.846], [5.002, 1.686, 6.385], [2.759, 5.348, 6.813], [5.724, 2.92, 5.639], [4.858, 1.413, 12.411], [4.684, 10.121, 10.403], [4.585, 10.341, 12.031], [6.452, 6.738, 12.204], [3.919, 6.277, 12.709], [7.448, 3.324, 9.16], [9.867, 5.169, 11.625], [1.737, 1.59, 8.232], [3.055, 10.025, 12.588], [8.158, 5.497, 6.024], [0.932, 2.723, 5.911], [3.029, 6.828, 6.231], [9.301, 4.94, 10.098], [9.862, 8.27, 11.904], [9.995, 9.21, 8.915], [9.789, 8.572, 10.335], [1.339, 2.817, 11.711], [6.322, 9.556, 6.429], [4.019, 7.942, 6.847], [8.679, 4.283, 8.702], [5.138, 5.704, 10.247], [10.316, 6.708, 11.957], [1.177, 5.092, 6.712], [6.14, 9.698, 8.047], [0.122, 8.522, 5.867], [1.594, 0.66, 15.592], [4.744, 5.787, 8.709], [5.435, 4.437, 6.094], [9.903, 0.354, 8.965], [5.162, 5.734, 11.897], [5.652, 0.36, 5.768], [0.051, 3.935, 6.489], [5.318, 4.144, 12.359], [9.838, 3.474, 7.884], [5.075, 2.799, 10.202], [8.956, 8.503, 7.903], [1.56, 0.074, 10.456], [1.538, 10.447, 12.081], [6.249, 2.25, 9.264], [4.578, 7.365, 8.283], [5.369, 8.294, 6.015], [9.338, 4.465, 5.536], [6.827, 8.306, 11.967], [8.583, 6.984, 5.624], [2.973, 9.179, 6.756], [0.576, 2.449, 10.317], [1.333, 9.26, 6.713], [5.412, 1.902, 7.93], [2.934, 3.104, 11.662], [9.041, 8.372, 6.281], [5.723, 9.328, 12.656], [1.845, 1.586, 6.612], [8.36, 8.507, 12.503], [5.596, 4.886, 7.656], [4.544, 2.863, 11.715], [6.129, 9.938, 9.632], [3.397, 1.702, 6.202], [0.461, 9.306, 12.544], [3.217, 5.222, 8.395], [0.969, 8.95, 8.27], [6.674, 5.241, 5.395], [6.426, 7.796, 24.179], [6.52, 2.717, 20.059], [10.382, 6.058, 24.552], [1.677, 7.637, 19.489], [7.902, 9.578, 19.203], [9.235, 2.439, 20.965], [2.324, 9.554, 24.599], [5.129, 9.546, 24.548], [2.643, 4.299, 22.775], [10.423, 4.31, 22.589], [2.513, 9.192, 17.334], [9.288, 0.651, 18.898], [2.325, 6.048, 24.593], [7.899, 0.8, 22.788], [6.425, 0.797, 24.175], [7.571, 9.55, 24.605], [10.302, 4.168, 20.473], [10.43, 0.801, 22.592], [8.868, 4.188, 18.978], [10.375, 2.561, 24.543], [2.649, 0.799, 22.784], [1.218, 9.679, 20.719], [5.18, 7.791, 22.59], [7.901, 7.804, 22.794], [2.715, 9.502, 19.324], [2.51, 5.798, 17.05], [6.7, 0.652, 18.692], [5.172, 4.296, 22.582], [2.319, 2.553, 24.594], [6.84, 4.85, 14.854], [5.427, 0.929, 20.368], [9.209, 9.538, 20.923], [2.666, 2.522, 19.134], [10.431, 7.815, 22.599], [10.312, 9.462, 16.706], [7.895, 4.305, 22.782], [3.763, 6.048, 23.066], [7.566, 2.55, 24.594], [9.013, 6.054, 23.078], [1.175, 4.302, 24.172], [2.888, 6.09, 18.995], [5.178, 0.792, 22.587], [3.867, 0.825, 19.045], [5.128, 6.042, 24.544], [5.395, 7.816, 20.53], [0.027, 6.448, 17.07], [0.014, 7.926, 20.513], [7.867, 6.054, 19.116], [5.124, 2.549, 24.541], [3.991, 9.463, 20.935], [4.183, 7.889, 18.832], [1.181, 7.804, 24.182], [1.176, 0.803, 24.177], [1.293, 5.01, 19.522], [3.764, 9.549, 23.071], [7.571, 6.047, 24.603], [9.009, 2.554, 23.069], [3.992, 6.096, 20.847], [10.381, 9.562, 24.563], [3.759, 2.55, 23.064], [1.227, 2.545, 20.512], [6.604, 5.996, 20.757], [6.73, 7.847, 19.017], [7.93, 2.326, 18.406], [6.101, 5.089, 18.51], [6.421, 4.298, 24.17], [0.046, 0.839, 20.485], [9.017, 9.554, 23.083], [2.65, 7.802, 22.787], [5.321, 4.339, 20.373], [1.36, 0.714, 18.693], [9.438, 6.077, 20.867], [1.576, 4.68, 14.907], [8.552, 5.394, 14.58], [5.835, 4.638, 16.528], [7.795, 9.099, 17.1], [5.113, 6.476, 16.089], [9.253, 7.843, 18.916], [1.161, 1.452, 12.628], [9.6, 4.422, 15.678], [8.74, 4.873, 12.771], [3.802, 4.178, 18.955], [3.366, 5.972, 14.768], [4.338, 3.986, 15.871], [2.35, 7.958, 14.81], [5.74, 8.254, 16.991], [4.615, 9.603, 15.639], [9.027, 7.233, 14.863], [2.79, 9.533, 15.572], [4.051, 2.568, 20.927], [1.447, 3.077, 17.481], [6.848, 3.051, 16.989], [9.419, 1.881, 16.776], [6.49, 9.649, 20.708], [0.97, 4.728, 16.58], [0.319, 0.756, 16.993], [9.252, 7.783, 16.696], [7.817, 6.423, 17.058]]}, "structure_after_r2SCAN": {"cell_angstrom": [10.5, 10.5, 30.0], "elements": "O Si O O O O O O Si Si O O O Si O O O Si O O Si O O O Si Si O Si Si Si Si O O O O O O Si Si O Si O Si O O O O O Si Si O O O Si O O O Si O O Si O Si O O Si Si O O O O O Hf O O O Hf O O O O O O O O O Hf O Hf O O O O O O O Hf O O O O O Hf O Hf O O O Hf O Hf Hf Hf O O O Hf O Hf Hf O O O Hf Hf O Hf O Hf O O Hf O O O Hf O Hf Hf Hf O Hf O O O Nb Nb O O O O O O O Dy O O Dy O O Nb O O O O O Nb Nb Nb O", "tags": "11000011000111110101000110110001100010001001010111000100100101010110100021211122221122221212212211122111121222221212111121122122212211111212211111111111111111111111111111", "positions_angstrom": [[0.558, 4.249, 12.03], [0.77, 1.132, 9.43], [7.84, 9.416, 5.863], [8.157, 5.403, 7.652], [1.144, 0.239, 6.11], [3.814, 4.537, 5.85], [6.774, 8.692, 10.393], [6.848, 0.866, 9.866], [5.002, 1.686, 6.385], [2.759, 5.348, 6.813], [5.724, 2.92, 5.639], [4.784, 1.431, 12.387], [4.622, 10.136, 10.388], [4.508, 10.362, 12.015], [6.349, 6.766, 12.269], [3.774, 6.265, 12.638], [7.448, 3.324, 9.16], [9.795, 5.175, 11.596], [1.737, 1.59, 8.232], [2.976, 10.039, 12.573], [8.158, 5.497, 6.024], [0.932, 2.723, 5.911], [3.029, 6.828, 6.231], [9.307, 4.986, 10.052], [9.786, 8.293, 11.906], [9.995, 9.21, 8.915], [9.776, 8.568, 10.333], [1.284, 2.848, 11.683], [6.322, 9.556, 6.429], [4.019, 7.942, 6.847], [8.679, 4.283, 8.702], [5.134, 5.726, 10.248], [10.176, 6.714, 12.008], [1.177, 5.092, 6.712], [6.14, 9.698, 8.047], [0.122, 8.522, 5.867], [1.05, 0.459, 15.459], [4.744, 5.787, 8.709], [5.435, 4.437, 6.094], [9.903, 0.354, 8.965], [5.07, 5.757, 11.89], [5.652, 0.36, 5.768], [0.051, 3.935, 6.489], [5.231, 4.167, 12.343], [9.838, 3.474, 7.884], [5.063, 2.823, 10.19], [8.956, 8.503, 7.903], [1.531, 0.094, 10.447], [1.47, 10.48, 12.062], [6.241, 2.256, 9.267], [4.578, 7.365, 8.283], [5.369, 8.294, 6.015], [9.338, 4.465, 5.536], [6.748, 8.327, 11.984], [8.583, 6.984, 5.624], [2.973, 9.179, 6.756], [0.532, 2.47, 10.29], [1.333, 9.26, 6.713], [5.412, 1.902, 7.93], [2.88, 3.12, 11.618], [9.041, 8.372, 6.281], [5.645, 9.361, 12.653], [1.845, 1.586, 6.612], [8.287, 8.563, 12.49], [5.596, 4.886, 7.656], [4.489, 2.88, 11.685], [6.079, 9.943, 9.633], [3.397, 1.702, 6.202], [0.389, 9.342, 12.541], [3.217, 5.222, 8.395], [0.969, 8.95, 8.27], [6.674, 5.241, 5.395], [5.825, 7.552, 24.057], [5.936, 2.48, 19.951], [9.782, 5.814, 24.43], [1.121, 7.421, 19.384], [7.336, 9.332, 19.084], [8.649, 2.193, 20.831], [1.723, 9.31, 24.477], [4.528, 9.301, 24.426], [2.042, 4.054, 22.653], [9.822, 4.065, 22.467], [1.94, 9.006, 17.193], [8.734, 0.386, 18.776], [1.724, 5.804, 24.471], [7.298, 0.555, 22.666], [5.824, 0.553, 24.053], [6.97, 9.306, 24.483], [9.731, 3.94, 20.35], [9.829, 0.556, 22.47], [8.296, 3.946, 18.886], [9.774, 2.317, 24.421], [2.048, 0.555, 22.662], [0.637, 9.456, 20.596], [4.579, 7.546, 22.468], [7.3, 7.559, 22.672], [2.138, 9.271, 19.198], [2.083, 5.623, 16.919], [6.144, 0.418, 18.588], [4.571, 4.051, 22.46], [1.718, 2.309, 24.472], [6.51, 4.601, 14.726], [4.853, 0.687, 20.25], [8.628, 9.287, 20.807], [2.116, 2.286, 19.014], [9.83, 7.571, 22.477], [9.74, 9.239, 16.566], [7.294, 4.061, 22.66], [3.162, 5.804, 22.944], [6.965, 2.306, 24.472], [8.412, 5.809, 22.956], [0.574, 4.058, 24.05], [2.32, 5.868, 18.879], [4.577, 0.548, 22.465], [3.315, 0.587, 18.913], [4.527, 5.797, 24.422], [4.816, 7.577, 20.413], [-0.404, 6.259, 16.887], [-0.55, 7.696, 20.398], [7.31, 5.819, 19.037], [4.523, 2.304, 24.419], [3.402, 9.229, 20.815], [3.624, 7.679, 18.702], [0.58, 7.559, 24.06], [0.575, 0.558, 24.055], [0.694, 4.822, 19.392], [3.164, 9.305, 22.949], [6.97, 5.802, 24.481], [8.408, 2.31, 22.947], [3.404, 5.87, 20.727], [9.78, 9.317, 24.441], [3.158, 2.305, 22.942], [0.642, 2.327, 20.364], [6.017, 5.751, 20.674], [6.178, 7.592, 18.929], [7.401, 2.081, 18.315], [5.538, 4.877, 18.404], [5.82, 4.054, 24.048], [-0.529, 0.61, 20.364], [8.416, 9.31, 22.961], [2.049, 7.557, 22.665], [4.749, 4.106, 20.259], [0.794, 0.494, 18.577], [8.848, 5.846, 20.752], [1.268, 4.457, 14.756], [8.195, 5.169, 14.406], [5.45, 4.464, 16.399], [7.243, 8.829, 17.013], [4.755, 6.316, 15.908], [8.728, 7.603, 18.794], [1.099, 1.486, 12.602], [9.253, 4.206, 15.515], [8.588, 4.748, 12.61], [3.22, 3.954, 18.87], [3.021, 5.823, 14.611], [3.963, 3.85, 15.705], [1.951, 7.764, 14.674], [5.172, 8.097, 16.905], [4.1, 9.499, 15.58], [8.508, 7.014, 14.753], [2.292, 9.363, 15.441], [3.467, 2.318, 20.81], [0.997, 2.879, 17.335], [6.364, 2.839, 16.893], [8.905, 1.667, 16.694], [5.907, 9.408, 20.588], [0.581, 4.518, 16.391], [-0.218, 0.513, 16.865], [8.746, 7.523, 16.599], [7.361, 6.131, 16.996]]}, "notes_on_the_results": {"known_limit": "Where our DFT code holds a lanthanide's 4f shell in the core, it uses pslibrary's PAW files with an added f projector. That projector was set by agreement with VASP, so a repeat in VASP isn't wholly independent. "}, "run_times": ["melt and quench of 2 cells with the learned potential PET-MAD, 64 runs (170 atoms): 2,602 to 6,623 s each on 4 vCPUs (AMD EPYC, Intel Xeon).", "r²SCAN relaxation in our DFT code, 128 runs (170 atoms): 112 to 731 s each on 16 vCPUs (AMD EPYC, Intel Xeon).", "HSE06 single point in our DFT code, 4 runs (170 atoms): 587 to 910 s each on 16 vCPUs (AMD EPYC, Intel Xeon)."]}